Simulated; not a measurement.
{"formula": "SnSiSe3", "space_group": "P2_1/c", "property": "point defect", "of": {"defect": "Si on Se's site", "site": ["Se", "4e", 0.5102, 0.7237, 0.8065]}, "method": {"name": "HSE06 supercell at one k-point, with the atoms held where r²SCAN+rVV10 left them after a search in PBEsol, and corrected for its size", "program": "VASP 6.6.1, with our DFT code for the band gap and the permittivities, our DFT code for the search for higher spins, and pydefect 0.10.1 for the correction", "known_error": "This sort of defect wasn't checked systematically, but donors' levels deeper than 0.1 eV were 0.3 eV from measured ones on average, and anion vacancies' 0.5 eV; it binds localised holes less deeply than our study in r²SCAN, by up to 2 eV in the widest gaps."}, "notes": ["Charges from +2 to −2 were calculated, in a supercell of 60 atoms whose images lie 10.9 Å apart. There, at one mean-value k-point, away from Γ, VASP relaxed 20 defect structures with PBEsol, and then, with r²SCAN+rVV10, the best at each charge that the defect held. A relaxation stops, often at its first step in the second functional, once it is predicted to gain under 4 meV more in the first or 8 meV in the second, and that gain is counted. One that runs out of steps may have up to 50 meV left. The size correction (after Kumagai and Oba) uses a static permittivity of 9 to 29 by axis. Of three sites it is on the one that is lowest at a charge of −2, by 0.21 and 0.66 eV in PBEsol. Its other charges were started only there, and on another site its levels may differ.", "Only the nearest neighbours are listed, so longer bonds may be left out.", "The remaining notes are on the crystal's structure and ground state.", "The gap in r²SCAN+rVV10 is typically 20 to 30% too narrow, by our tests."], "values": {"host_band_gap_eV": 2.21, "stable_charges": null, "transition_levels": [{"charges": "+2/+1", "above_valence_band_eV": null, "below_conduction_band_eV": null}, {"charges": "+1/0", "above_valence_band_eV": null, "below_conduction_band_eV": null}, {"charges": "0/-2", "above_valence_band_eV": 1.13, "below_conduction_band_eV": 1.08}]}, "structure": {"cell": {"a": 7.502, "b": 10.893, "c": 7.007, "beta": 105.83}, "sites": [["Sn", "4e", 0.1307, 0.0617, 0.2821], ["Si", "4e", 0.3125, 0.7151, 0.4887], ["Se", "4e", 0.0481, 0.6756, 0.9072], ["Se", "4e", 0.23, 0.5156, 0.4224], ["Se", "4e", 0.5102, 0.7237, 0.8065]], "relaxed_in": "r²SCAN+rVV10", "starting_structure": "a calculated one from the Alexandria database"}, "ground_state": {"method": "r²SCAN+rVV10", "program": "our DFT code", "energy_above_hull_meV_per_atom": 10, "magnetic_order": "none"}, "notes_on_the_results": {"notes": ["VASP then ran HSE06 on six of the defect's structures and on the perfect cell, with the atoms held. Those are the states that were stable in r²SCAN or might become so, and the hybrid hasn't tested any other charge. The valence-band top is the perfect cell's highest level, moved by r²SCAN's step from its k-point to the true top, and the gap of 2.2 eV is HSE06's by our DFT code. These values leave out spin–orbit coupling, which narrows the ground state's gap by 0.04 eV.", "The level (0/−2) lies 1.13 eV above the valence-band top and 1.08 eV below the conduction-band bottom. It takes more than one electron at once, but there the charge −1 lies 0.00 eV higher, so near that a negative U isn't shown.", "At a charge of −2, it has 2 Si at 2.33 Å and 2 Sn at 2.89 to 2.97 Å, where Se had 2 Si at 2.31 Å, and one Sn atom has moved 1.4 Å towards the defect's site. At a charge of 0, it has 2 Si at 2.28 to 2.36 Å and 1 Se at 2.52 Å, where Se had 2 Si at 2.31 Å, and lies 0.9 Å off the site. At a charge of +1, with one unpaired electron and 43% of the atoms' spin on one Si and one Sn, it has 2 Si at 2.29 to 2.37 Å and 1 Se at 2.45 Å, where Se had 2 Si at 2.31 Å, and lies 1.0 Å off the site. At a charge of +2, it has 2 Si at 2.32 to 2.39 Å, 1 Se at 2.41 Å and 1 Sn at 3.10 Å, where Se had 2 Si at 2.31 Å, and lies 1.0 Å off the site.", "Where a closed shell's last filled and first empty orbitals lay close in energy and were at least partly localised, our DFT code relaxed it in r²SCAN+rVV10 both without spin and as a triplet. For the charge of +2, where they lay 0.32 eV apart, the triplet puts a hole into the valence band, and so isn't counted as a state of the defect; its total energy is 0.19 eV higher than the closed shell's. Our DFT code then ran HSE06 on both spins, each held at its own structure in r²SCAN+rVV10. In HSE06 the triplet at +2 puts a carrier into a band. At the closed shell's structure instead, the triplet puts a carrier into a band. No state with opposed spins and no net moment was sought.", "With self-interaction taken out, the study in r²SCAN traps a hole 1.01 eV from the valence-band top, at a charge of −1. Methods can differ by half an eV or more on such a carrier, even on one structure.", "With two or more holes, this defect may have a lower structure than the search found, since the atoms around it can then bond or move in more ways than were tried. So the values that this is likeliest to change aren't given, and the others are for the structures that were found."]}, "run_times": {"this_property": ["Our DFT code, r²SCAN single point (20 atoms, 20 k-points): 14 s on 4 vCPUs (AMD EPYC).", "Our DFT code, r²SCAN single point (20 atoms, 90 k-points): 15 s on 16 vCPUs (AMD EPYC).", "Our DFT code, r²SCAN single point with band energies, 6 runs (20 atoms): from 10 s (20 k-points, bands at 15 k-points) to 21 s (20 k-points, bands at 62 k-points) on 16 vCPUs, summing to 86 s.", "Our DFT code, r²SCAN single point with band energies (20 atoms, 20 k-points, bands at 4 k-points): 18 s on 4 vCPUs (AMD EPYC).", "Our DFT code, HSE06 single point with band energies (20 atoms, 20 k-points, bands at 4 k-points): 3.2 min on 32 vCPUs (Intel Xeon).", "Our DFT code, r²SCAN DFPT Γ-point phonons, permittivity and Born charges with their ground state (20 atoms, 36 k-points, further k-points of its own for the field's response): 4.3 min on 16 vCPUs (Intel Xeon).", "pydefect, finite-size charge corrections, 37 runs: 2 to 5 s each on 4 vCPUs, summing to 1.7 min.", "Our DFT code, r²SCAN+rVV10 relaxation of a supercell's atoms, to compare its spins, 2 runs (60 atoms, 1 k-point): 1.8 min (6 steps) and 25 min (spin-polarised, 7 steps) on 4 vCPUs (Intel Xeon).", "Our DFT code, HSE06 single point of a supercell, to compare its spins, 3 runs (60 atoms, 1 k-point): from 1.8 min to 3.9 min (spin-polarised) on 4 vCPUs (Intel Xeon), summing to 9.4 min.", "Its runs, timed or not, include those on the perfect crystal, and the semilocal search for the defect's structures."]}}